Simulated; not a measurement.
{"formula": "BiNiIO6", "space_group": "P-31c", "property": "magnetic ground state among collinear orders", "method": {"name": "r²SCAN", "program": "dft", "known_error": "On insulators without a U in our tests, it told rightly whether a magnet has a net moment or is an antiferromagnet in 124 of 135, missed measured ordered moments by 0.4 μB on average, and gave an order to 9 of 22 that really have none. Its competing phases and elements may have used any of our builds. Put on one zero, their energies agreed within 0.13 meV per atom in nine of ten, but about one magnetic run in fifty ended in another state."}, "notes": ["The moments are spins alone, and a site's is that within a sphere whose radius is about 0.4 of its atom's shortest bond.", "The values with spin–orbit coupling rest on a further run, with no atom moved and the spins started along c. All the others leave it out.", "With spin–orbit coupling a gap in r²SCAN is usually too narrow, so it needn't be nearer the real one than the gap without.", "The nearest spins form triangles, whose three spins can't all be opposed. So a non-collinear order, which this search leaves out, may be lower."], "caution": "Some of these results are doubtful; see the notes after them.", "structure": {"cell": {"a": 5.196, "c": 9.91}, "sites": [["Bi", "2b", 0, 0, 0], ["Ni", "2c", "1/3", "2/3", 0.25], ["I", "2d", "2/3", "1/3", 0.25], ["O", "12i", 0.0216, 0.3784, 0.6422]], "relaxed_in": "r²SCAN", "starting_structure": "a calculated one from the Alexandria database"}, "values": {"magnetic_order": "antiferromagnetic", "kind_of_order_is_decided_in_this_method": true, "net_moment_μB_per_formula_unit": 0.0, "site_moments_μB": {"Ni": [1.64, -1.64], "O": [0.04, -0.04]}, "with_spin_orbit": {"sizes_of_spin_moments_μB": {"Ni": 1.63}}, "without_it_on_the_same_k_points": {"sizes_of_spin_moments_μB": {"Ni": 1.64}}, "list_of_orders": [{"order": "the ground state's order (spins opposed in 2/3 of the Ni–Ni pairs at 5.20 Å and 1/3 at 5.79 Å)", "energy_meV_per_magnetic_atom": -3.9}, {"order": "spins opposed in 2/3 of the Ni–Ni pairs at 5.20 Å and half at 5.79 Å", "energy_meV_per_magnetic_atom": -3.3}, {"order": "spins opposed in 2/3 of the Ni–Ni pairs at 5.20 Å and 2/3 at 5.79 Å", "energy_meV_per_magnetic_atom": -2.8}, {"order": "spins opposed in none of the Ni–Ni pairs at 5.20 Å and all at 5.79 Å", "energy_meV_per_magnetic_atom": -1.6}, {"order": "parallel spins", "energy_meV_per_magnetic_atom": 0}]}, "ground_state": {"method": "r²SCAN", "program": "dft", "energy_above_hull_meV_per_atom": 0}, "notes_on_the_results": {"notes": ["By their coarse meshes of k-points, the list's energies can be several meV off.", "Spins are opposed in 2/3 of the Ni–Ni pairs at 5.20 Å and in 1/3 at 5.79 Å. The spins form (100) layers 1.5 to 3.0 Å apart, two up and two down.", "This is the lowest state found from seven collinear starts. The list's distances and energies, per Ni, are from rougher runs with fewer k-points, on the structure relaxed from parallel spins. With the full k-points, and relaxed only where that promised a gain, this state lies 3.8 meV per Ni below parallel spins. Relaxing this order promised next to no gain, so its structure is the one to which the parallel start relaxed. The list leaves out further states, from −0.8 up.", "The ground state's band edges weren't searched for again with spin–orbit coupling, so its gap with that may be too wide.", "Without a U, the gap in r²SCAN of a compound with moments on an open d shell can be several times too narrow."]}}